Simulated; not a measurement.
{"formula": "TiCl3", "space_group": "P3_1", "property": "refractive index and optical absorption", "method": {"name": "r²SCAN+U+rVV10 by independent particles, moved to HSE06's gap, without excitons, local fields, phonons or spin–orbit coupling", "program": "dft", "known_error": "We have no test on magnets, and in our tests on 54 other crystals with direct gaps over 1.2 eV, it missed the refractive index measured below the gap by 3% on average."}, "notes": ["In a magnet one shift for all transitions is crude, and those within an ion's own shell, which colour many such crystals, are missing. Local fields would lower the index and the absorption most for light polarised perpendicular to its layers. In our tests on four layered semiconductors, that index less the one within the layers was 0.2 to 0.6 too high, so a large birefringence may be half the real one, and a small one many times too small or of the wrong sign.", "The onsets share the error of HSE06's gap. In our tests on 44 magnetic insulators of 3d metals, HSE06 missed the measured gap, mostly an edge of absorption, by 0.7 eV on average, and was usually too wide.", "The remaining notes are on the crystal's structure and ground state.", "In our tests on five chlorides and bromides, the gap in r²SCAN with a U was up to 1.5 eV too narrow.", "r²SCAN+U+rVV10 can choose the wrong magnetic order, or give one to a crystal that really has none.", "A U can give moments to a compound with one d electron that really has none, as it does the metal SrVO₃, and VO₂, whose ions really pair.", "With a U, an order of the d orbitals can distort a crystal far more than it really does."], "caution": "The crystal's structure or ground state is in some doubt; see the notes after the results.", "structure": {"cell": {"a": 6.186, "c": 17.549}, "sites": [["Ti", "3a", 0.0941, 0.2122, 0], ["Ti", "3a", 0.1116, 0.5573, 0.3335], ["Cl", "3a", 0.0901, 0.2111, 0.2553], ["Cl", "3a", 0.1, 0.8698, 0.4137], ["Cl", "3a", 0.1206, 0.5402, 0.0782], ["Cl", "3a", 0.1399, 0.5805, 0.5888], ["Cl", "3a", 0.4173, 0.188, 0.079], ["Cl", "3a", 0.4283, 0.2302, 0.5856]], "relaxed_in": "r²SCAN+U+rVV10 (U = 1.4 eV on Ti)", "starting_structure": "a measured one from the Crystallography Open Database"}, "values": {"refractive_index_at_long_wavelengths": 1.93, "electronic_permittivity": 3.71, "refractive_index_at_589_nm": 1.99, "refractive_index_at_589_nm_by_polarisation": {"across c": 2.01, "along c": 1.95}, "birefringence_at_long_wavelengths": 0.053, "birefringence_at_589_nm": 0.066, "abbe_number": null, "onset_of_direct_absorption_at_1_per_μm_eV": 2.78, "onset_above_band_gap_eV": 0.05, "onset_of_direct_absorption_at_10_per_μm_eV": 4.59, "direct_absorption_at_589_nm_per_μm": 0, "efficiency_of_an_ideal_solar_cell_0.5_μm_thick_by_direct_absorption_percent": 3.8}, "measured": ["Measured on TiCl3 (P63/mcm): refractive index 1.85 (at 700 nm, optical interference during film growth)."], "ground_state": {"method": "r²SCAN+U+rVV10", "program": "dft", "energy_above_hull_meV_per_atom": 0, "magnetic_order": "ferrimagnetic"}, "notes_on_the_results": {"notes": ["Every transition is moved up by 0.90 eV, which makes the least direct gap 2.75 eV, as in HSE06. That is also its band gap, to within 0.02 eV.", "The transition across r²SCAN+U+rVV10's least direct gap, at L, is forbidden or nearly so: its Kane energy 2|p|²/m is under 0.01 eV. The first transition at that point whose mean Kane energy is 1 eV or more lies 2.14 eV higher.", "The polarisations' onsets lie close together: their spread, from where one reaches 1 per μm to where all do, is 0.01 eV.", "Up to 10 eV, the mean ε₂, smoothed by 0.1 eV, has 5 peaks, of which the lowest in energy and the most prominent are 0.30 at 2.9 eV, 3.4 at 4.8 eV, 3.3 at 5.4 eV and 4.7 at 6.7 eV.", "The mean index rises by 0.0606 from 656 to 486 nm, for an Abbe number of 16.4, which doesn't count, since the crystal absorbs at or near those wavelengths.", "Sunlight (AM1.5G) offers 3.6 mA/cm² above the band gap of 2.74 eV, of which a film 500 nm thick on a mirror, with no reflection at its front, absorbs 1.7. With only the radiative loss of a perfect absorber with that gap, a film's efficiency would be 3.8%.", "The remaining notes are on the crystal's structure and ground state.", "The crystal's relaxation began in space group P3_112 with 24 atoms in the primitive cell, and didn't keep that symmetry.", "Its opposed Ti moments are equal, as in an antiferromagnet, and it counts as ferrimagnetic only because no symmetry relates their sites.", "In rougher runs, whose k-points may differ, another magnetic order lies only 0.8 meV per Ti above the one that is given, and has a gap in r²SCAN+U+rVV10 that is about 0.3 eV narrower."]}, "run_times": {"this_property": ["HSE06 single point with band energies (24 atoms, 12 k-points, bands at 7 k-points, spin-polarised): 1.9 min on 32 vCPUs (AMD EPYC).", "r²SCAN+U+rVV10 single point with independent-particle optics (24 atoms, 72 k-points, 236 bands, k·p interpolation between the k-points, spin-polarised): 3.7 min on 16 vCPUs (AMD EPYC).", "r²SCAN+U+rVV10 single point with independent-particle optics (24 atoms, 72 k-points, 1 k-point for the optics, 72 empty bands, spin-polarised): 3.9 min on 16 vCPUs (AMD EPYC).", "Together these used 3.0 vCPU-hours."]}}